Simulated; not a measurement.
{"formula": "C18H12ClN5", "space_group": "P-1", "property": "spin–orbit splittings at the band edges", "method": {"name": "r²SCAN with spin–orbit coupling", "program": "dft", "known_error": "In our tests on 11 semiconductors with no atom heavier than tellurium, r²SCAN's split-off energies were typically 5% under the measured ones (in Carrier and Wei, arXiv:cond-mat/0403409), while its gaps are usually too narrow, and its spin splittings have had only one test against measurement (Sakano et al., arXiv:1205.3005)."}, "notes": ["The bands, and so the gap, were made self-consistent with spin–orbit coupling, with no atom moved.", "The crystal has an inversion, which with time reversal keeps every level twofold, so no band's spins are split.", "Coordinates of k are in the reciprocal axes of the conventional cell.", "The remaining notes are on the crystal's structure and ground state.", "In a crystal of molecules, the gap in r²SCAN+rVV10 was typically 35 to 45% narrower than by G₀W₀ in our tests."], "values": {"r²SCAN_gap_without_the_coupling_eV": 3.27, "r²SCAN_gap_with_the_coupling_eV": 3.27, "valence_top_at": "zone-boundary point k = (0.5, −0.5, 0)", "conduction_bottom_at": "Γ", "valence_spin_splitting_meV": 0, "valence_spin_splitting_coefficient_α_eV_Å": 0, "conduction_spin_splitting_meV": 0, "conduction_spin_splitting_coefficient_α_eV_Å": 0}, "structure": {"cell": {"a": 8.259, "b": 8.747, "c": 11.377, "alpha": 101.29, "beta": 96.14, "gamma": 109.97}, "sites": [["C", "2i", 0.0022, 0.067, 0.2831], ["C", "2i", 0.1203, 0.8885, 0.5381], ["C", "2i", 0.0885, 0.4441, 0.862], ["C", "2i", 0.127, 0.9911, 0.65], ["C", "2i", 0.1323, 0.2248, 0.3306], ["C", "2i", 0.1273, 0.3185, 0.4438], ["C", "2i", 0.1248, 0.509, 0.7618], ["C", "2i", 0.2036, 0.3823, 0.9159], ["C", "2i", 0.2586, 0.4881, 0.4925], ["C", "2i", 0.2747, 0.5098, 0.7173], ["C", "2i", 0.3095, 0.8552, 0.0921], ["C", "2i", 0.3481, 0.8275, 0.2062], ["C", "2i", 0.354, 0.3829, 0.8716], ["C", "2i", 0.3605, 0.0201, 0.0819], ["C", "2i", 0.3893, 0.4473, 0.7708], ["C", "2i", 0.4363, 0.9645, 0.3043], ["C", "2i", 0.428, 0.7303, 0.6113], ["C", "2i", 0.4826, 0.1253, 0.2844], ["H", "2i", 0.0031, -0.0098, 0.196], ["H", "2i", -0.0282, 0.4415, 0.8975], ["H", "2i", 0.0351, 0.5553, 0.7175], ["H", "2i", 0.2186, 0.931, 0.4832], ["H", "2i", 0.2299, 0.1142, 0.6823], ["H", "2i", 0.2367, 0.2757, 0.2827], ["H", "2i", 0.2425, 0.7528, 0.0119], ["H", "2i", 0.3114, 0.702, 0.2205], ["H", "2i", 0.331, 0.0463, -0.0057], ["H", "2i", 0.4418, 0.3341, 0.9154], ["H", "2i", 0.4707, 0.9461, 0.3935], ["H", "2i", 0.5049, 0.4491, 0.733], ["N", "2i", 0.003, 0.2637, 0.5087], ["N", "2i", 0.3131, 0.5747, 0.6129], ["N", "2i", 0.3372, 0.5842, 0.4234], ["N", "2i", 0.4458, 0.1535, 0.175], ["N", "2i", 0.4429, 0.7356, 0.4976], ["Cl", "2i", 0.1584, 0.3028, 0.0425]], "relaxed_in": "r²SCAN+rVV10", "starting_structure": "a measured one from the Crystallography Open Database"}, "ground_state": {"method": "r²SCAN+rVV10", "program": "dft", "energy_above_hull_meV_per_atom": 285, "magnetic_order": "none"}, "notes_on_the_results": {"notes": ["Without the coupling, neither edge is a threefold level that lies clear of the other bands, so no split-off energy is given.", "The remaining notes are on the crystal's structure and ground state.", "Its volume ends 7% smaller than in the measured structure from which it began. The calculation leaves out thermal and zero-point expansion."]}, "run_times": {"this_property": ["r²SCAN single point, 2 runs (72 atoms): 19 s (18 k-points) and 40 s (60 k-points) on 16 vCPUs (Intel Xeon).", "r²SCAN single point with band energies, 3 runs (72 atoms, 18 k-points): from 19 s (bands at 15 k-points) to 56 s (bands at 96 k-points) on 16 vCPUs (Intel Xeon), summing to 1.7 min.", "r²SCAN+SOC single point with band energies (72 atoms, 18 k-points, with a search for the band edges over many further k-points): 36 s on 16 vCPUs (Intel Xeon).", "Together these used 52 vCPU-minutes."]}}